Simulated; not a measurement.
{"formula": "AlSeI", "space_group": "Pca2_1", "property": "orbital make-up of the electronic states", "method": {"name": "r²SCAN+rVV10, with Löwdin's projections of the states", "program": "our DFT code", "known_error": "In our tests on 61 crystals, our DFT code and VASP agreed within 0.05 eV on a centre and 1 point on a share nine times in ten, but another choice of orbitals often changes a share by 10 to 60% of itself, and typically moves a centre by 0.1 eV, or by 0.3 for an early metal's d and 0.7 for a metal's p."}, "notes": ["Our DFT code projects the states on free atoms' orbitals, made orthogonal by Löwdin's method, and our own script averages over energy, so counts and shares are approximate.", "A shell's centre is the mean energy of the middle 80% of its filled states, over all its element's atoms, and its marks are the means around their 10% and 90% points. Its count includes its share of the bonds, so a formally empty shell has one too.", "Energies are from the valence-band top, and states are counted down to −17 eV. A shell may have gaps between its marks, so its centre is a mean and needn't be a level. Weight in a distant band can pull a mark far out, and the centre too.", "The shares of the highest filled and the lowest empty state are means over any states that are degenerate with them. Those within 0.3 eV can differ, since a flatter band nearby can outweigh that state.", "These states are calculated without spin–orbit coupling, which would split I 5p and Se 4p.", "The remaining notes are on the crystal's structure and ground state.", "The gap in r²SCAN+rVV10 is typically 20 to 30% too narrow, by our tests.", "With spin–orbit coupling a gap in r²SCAN+rVV10 is usually too narrow, so it needn't be nearer the real one than the gap without."], "caution": "Some of these results are doubtful; see the notes after them.", "structure": {"cell": {"a": 6.716, "b": 9.119, "c": 6.356}, "sites": [["Al", "4a", 0.0871, 0.1152, 0], ["Se", "4a", 0.0689, 0.1094, 0.3834], ["I", "4a", 0.0436, 0.6447, 0.3816]], "relaxed_in": "r²SCAN+rVV10", "starting_structure": "a calculated one, made by putting other elements into a structure from the Materials Project or the Crystallography Open Database and relaxing it with the learned potential PET-OMat"}, "values": {"filled_shells": {"Al 3p": {"electrons_per_atom": 1.7, "centre_eV": null, "lower_mark_eV": null, "upper_mark_eV": -1.6}, "Se 4p": {"electrons_per_atom": 4.6, "centre_eV": -2.83, "lower_mark_eV": null, "upper_mark_eV": -1.0}, "I 5p": {"electrons_per_atom": 5.3, "centre_eV": -1.22, "lower_mark_eV": -3.1, "upper_mark_eV": -0.2}}, "shares_within_0.3_eV_of_the_valence_band_top_percent": {"I 5p": 86, "Se 4p": 11, "Al 3p": 2, "the rest": 2}, "shares_within_0.3_eV_of_the_conduction_band_bottom_percent": {"Al 3p": 30, "Se 4p": 12, "I 5p": 10, "the rest": 48}, "shares_of_the_highest_filled_state_percent": {"I 5p": 85, "Se 4p": 12, "Al 3p": 1, "the rest": 2}, "shares_of_the_lowest_empty_state_percent": {"Al 3p": 36, "Se 4p": 11, "I 5p": 7, "the rest": 46}}, "ground_state": {"method": "r²SCAN+rVV10", "program": "our DFT code", "energy_above_hull_meV_per_atom": 8, "magnetic_order": "none"}, "notes_on_the_results": {"notes": ["Part of Al 3p lies far down, among the s bands, which pull its lower mark down to −13.1 eV, and can pull its centre too, which comes out at −5.59 eV, so neither is given as a value.", "Part of Se 4p lies far down, among the s bands, which pull its lower mark down to −5.4 eV, so that isn't given as a value.", "The rest of the states lies in shells that aren't named, such as most elements' outer s, or in no orbital, as between the atoms. At the conduction-band bottom it is so large that the named shells are a poor description.", "The remaining notes are on the crystal's structure and ground state.", "The crystal lies 8 meV per atom above another structure of this formula, one built by analogy with a form of InSeI, in space group I4_1/a."]}, "run_times": {"this_property": ["Our DFT code, r²SCAN+rVV10 single point with density of states (12 atoms, 48 k-points, 486-point k-mesh for the density of states): 76 s on 16 vCPUs (Intel Xeon)."]}}